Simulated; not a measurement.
{"molecule": "AlMe3(NMe3)", "what": "The cross section and rate for the ionisation of trimethyl(trimethylamine)aluminium by electrons, with its polarisability, in the gas", "formula": "C6H18AlN", "ligands": {"Me": "methyl", "NMe3": "trimethylamine"}, "about": "Each species is calculated as one molecule in vacuum, in its lowest form found. Molecules are chosen to fill series, and some have never been made.", "series": ["The ions of MMe3(NMe3), in the gas", "The ions of Al(NMe3)X3, in the gas", "The ions of AlMe3L (L neutral), in the gas", "The ions of AlMeₙ(NMe3), in the gas"], "method": {"structure": "The lowest form found of the neutral, a singlet, from starts that the learned potential OrbMol-v2 proposed. It was relaxed in ωB97X-D3(BJ), in PySCF.", "cross_section": "The binary-encounter-Bethe (BEB) model of Kim and Rudd (Phys. Rev. A 50, 3954), a formula with no fitted constant, on the binding and kinetic energies of Hartree–Fock orbitals from PySCF 2.15.1. Those are in def2-TZVP. The level with the largest share (98%) of the orbital that ωB97X-D3(BJ)'s ion lacks is moved to ωB97M-V's vertical ionisation energy, as is any that lies above that, and the others keep Hartree–Fock's energies, which are often too deep. The rates depend strongly on those levels, so they're rougher than the peak. It's the total over all the ions that a collision gives, but leaves out excitation followed by autoionisation. Orbitals of like energies are listed together. Atoms beyond Ne have that basis uncontracted, and SBKJC core potentials, after Huo and Kim (Chem. Phys. Lett. 319, 576). Ionisation from those cores is left out.", "on_G₀W₀'s_levels": "The same sum, on ωB97X-D3(BJ)'s orbitals in that basis, with their binding energies from PySCF's G₀W₀ (density-fitted, by analytic continuation), and with no level moved. Each estimates a band of the photoelectron spectrum, without spin–orbit coupling, though beyond about 20 eV a real band often breaks up into satellites. Levels that DFT puts deeper than 40 eV only keep DFT's energies, and are marked so. A level's make-up is Löwdin's, in the free atoms' orbitals.", "dipole_and_polarisability": "ωB97M-V without its VV10 term, in PySCF, with all electrons in x2c-TZVPPall and diffuse functions. The polarisability is the electronic part alone, from the dipole in small static fields."}, "checks_against_measurements": ["On 13 measured peak cross sections of main-group molecules (etchants, CO2 and halides of Si, Ga, Ge and Sn), BEB on Hartree–Fock's levels is off by a mean of 1.54 Å² (20.6%), and it misses the limits that were set beforehand (20% in values, 50% in their differences, and 85% of those with the right sign). Its mean signed error is -9.8%, and its largest is 3.71 Å². Its differences between related molecules are 38% off, and 10 of the 11 that are clearly not zero have the right sign. On those 13, BEB on G₀W₀'s levels is off by 22.7%, and misses the limits too. On 7 more (alcohols, oxides of nitrogen and C2H2), which are too few to judge, the two are off by 12.5% and 20.6%, or 16.1% and 19.5% with a rough value for SiMe4.", "The rates, and the cross sections away from the peak, aren't checked.", "On 240 measured photoelectron bands up to 20 eV, of 50 small closed-shell molecules with no metal (matched in order), G₀W₀ is off by a mean of 0.24 eV (1.6%) and at most 1.0 eV, which passes the limit of 3% that was set beforehand. On 58 measured first bands of closed shells, many with heavy atoms, G₀W₀ is off by a mean of 0.15 eV (1.3%) and at most 0.5 eV, which passes the limit of 3% that was set beforehand. Radicals' aren't checked.", "On 16 measured polarisabilities (of hydrides, halides, three metallocenes and OsO4), ωB97M-V is off by a mean of 0.31 Å³ (3.6%), which passes the limit of 6% that was set beforehand, as do its trends. It had no case like this one, so this counts as unchecked."], "vertical_ionisation_energy_eV": {"ωB97M-V": 8.85, "PBE0-D3(BJ)": 8.54, "r²SCAN-D4": 8.37, "B2GP-PLYP-D3(BJ)": 8.8, "CCSD(T)": 8.97}, "Hartree–Fock_orbitals_[binding_eV,kinetic_eV,electrons]": [[9.8, 27.7, 4, "moved to the ionisation energy"], [11.5, 34.7, 2], [13.4, 26.3, 8], [13.9, 24.0, 6], [14.8, 34.7, 4], [15.1, 29.3, 2], [16.0, 27.6, 4], [18.2, 31.1, 4], [19.1, 27.3, 2], [23.2, 38.3, 2], [23.8, 32.3, 4], [24.3, 30.1, 2], [26.9, 36.8, 4], [34.8, 46.3, 2], [305.2, 435.9, 12], [425.1, 601.9, 2]], "BEB_cross_section_Å²": {"10 eV": 0.449, "12 eV": 1.27, "15 eV": 3.23, "20 eV": 8.3, "30 eV": 15.7, "50 eV": 21.7, "70 eV": 22.8, "100 eV": 22.0, "200 eV": 17.2, "500 eV": 9.96, "1000 eV": 6.0}, "its_peak": {"eV": 72, "Å²": 22.8}, "BEB_rate_coefficient_for_Maxwellian_electrons_m³_per_s": {"kT = 2 eV": {"value": 6.9e-16, "with_the_methods'_highest_and_lowest_ionisation_energies": [6.5e-16, 9e-16]}, "kT = 3 eV": {"value": 5e-15, "with_the_methods'_highest_and_lowest_ionisation_energies": [4.8e-15, 5.9e-15]}, "kT = 5 eV": {"value": 3.1e-14, "with_the_methods'_highest_and_lowest_ionisation_energies": [3e-14, 3.4e-14]}, "kT = 10 eV": {"value": 1.6e-13, "with_the_methods'_highest_and_lowest_ionisation_energies": [1.6e-13, 1.7e-13]}}, "on_G₀W₀'s_levels": {"G₀W₀_levels_[binding_eV,kinetic_eV,electrons,make-up]": [[9.2, 28.4, 4, "76% C 2p"], [10.6, 36.9, 2, "39% C 2p, 36% N 2p"], [12.7, 26.7, 8, "55% C 2p, 36% H 1s"], [13.1, 24.3, 6, "59% C 2p, 35% H 1s"], [13.9, 34.9, 4, "51% C 2p, 30% H 1s"], [14.2, 29.9, 2, "58% C 2p, 40% H 1s"], [15.1, 28.1, 4, "60% C 2p, 34% H 1s"], [16.9, 32.1, 4, "49% C 2p, 23% H 1s"], [17.5, 27.2, 2, "45% C 2p, 26% N 2p"], [20.9, 39.2, 2, "36% H 1s, 24% C 2s"], [21.0, 32.3, 6, "51% C 2s, 40% H 1s"], [23.9, 37.8, 4, "46% C 2s, 30% H 1s"], [29.9, 47.1, 2, "44% N 2s, 24% C 2s"], [279.3, 435.5, 12, "99% C 1s", "DFT's"], [393.9, 601.4, 2, "100% N 1s", "DFT's"]], "BEB_cross_section_Å²": {"10 eV": 0.294, "12 eV": 1.17, "15 eV": 3.79, "20 eV": 9.5, "30 eV": 17.7, "50 eV": 23.9, "70 eV": 24.9, "100 eV": 23.9, "200 eV": 18.6, "500 eV": 10.7, "1000 eV": 6.44}, "its_peak": {"eV": 70, "Å²": 24.9}, "BEB_rate_coefficient_for_Maxwellian_electrons_m³_per_s": {"kT = 2 eV": 6.8e-16, "kT = 3 eV": 5.4e-15, "kT = 5 eV": 3.5e-14, "kT = 10 eV": 1.8e-13}, "agreement": "Its first level, at 9.16 eV, is 3% above ωB97M-V's vertical ionisation energy. Its peak is 9% above that on Hartree–Fock's levels, and its rate at kT = 3 eV is 8% above theirs."}, "in_ωB97M-V": {"dipole_moment_D": 4.84, "mean_polarisability_Å³": 16.8}, "atoms_in_ωB97X-D3(BJ)_Å": "Al 0.000 0.000 0.000; C 0.493 -1.881 -0.380; H -0.320 -2.541 -0.025; H 0.616 -2.100 -1.456; H 1.408 -2.231 0.132; C -1.265 0.822 -1.285; H -1.566 1.851 -1.016; H -2.196 0.226 -1.298; H -0.910 0.846 -2.331; C -0.331 0.423 1.908; H -0.298 1.500 2.153; H -1.349 0.087 2.175; H 0.354 -0.093 2.603; C 2.282 0.604 -1.708; N 1.770 1.021 -0.391; C 1.497 2.469 -0.392; C 2.752 0.694 0.659; H 1.516 0.791 -2.472; H 2.503 -0.471 -1.689; H 3.199 1.164 -1.965; H 2.429 3.041 -0.551; H 0.783 2.704 -1.190; H 1.054 2.756 0.571; H 2.897 -0.394 0.695; H 3.720 1.185 0.453; H 2.371 1.029 1.631", "run_times": ["ωB97X-D3(BJ) relaxations of a neutral species, with its vibrations, and its single points in four functionals and with spin–orbit coupling, and its ions at that structure, its Hartree–Fock orbitals and its dipole in small fields, in PySCF (26 atoms): 1,052 s on 8 vCPUs (AMD EPYC).", "ωB97X-D3(BJ) single points of a neutral and its cation, with the neutral's Hartree–Fock orbitals and G0W0 levels, in PySCF (26 atoms): 152 s on 8 vCPUs (Intel Xeon)."]}